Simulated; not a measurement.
{"formula": "La3Ag2Zn7", "space_group": "R-3m", "property": "electric field gradients and quadrupole couplings", "method": {"name": "r²SCAN", "program": "dft", "known_error": "In our tests on 74 crystals, 83 quadrupole couplings of various elements lay typically 10% from the measured ones, and within 25% four times in five, though small ones can be far off."}, "notes": ["The gradients are for atoms at rest. Vzz is the tensor's principal value of largest size. A coupling is the size of eQVzz/h, for the isotope's tabulated quadrupole moment Q (Stone, IAEA, INDC(NDS)-0833, 2021). A site's number counts its element's sites in the structure's order."], "caution": "Some of these results are doubtful; see the notes after them.", "values": {"sites": {"La1": {"Vzz_1e21_V_per_m2": 8.94, "asymmetry": 0.0, "Vzz_axis": "along c", "isotope": "139La", "quadrupole_coupling_size_MHz": 44.5, "highest_NQR_line_MHz": 9.54}, "La2": {"Vzz_1e21_V_per_m2": -7.69, "asymmetry": 0.0, "Vzz_axis": "along c", "isotope": "139La", "quadrupole_coupling_size_MHz": 38.3, "highest_NQR_line_MHz": 8.2}, "Ag": {"Vzz_1e21_V_per_m2": -5.27, "asymmetry": 0.0}, "Zn1": {"Vzz_1e21_V_per_m2": 2.46, "asymmetry": 0.0, "isotope": "67Zn", "quadrupole_coupling_size_MHz": 7.25, "highest_NQR_line_MHz": 2.17}, "Zn2": {"Vzz_1e21_V_per_m2": 1.92, "asymmetry": 0.96, "isotope": "67Zn", "quadrupole_coupling_size_MHz": 5.67, "highest_NQR_line_MHz": 1.51}}}, "structure": {"cell": {"a": 5.565, "c": 26.926}, "sites": [["La", "3a", 0, 0, 0], ["La", "6c", 0, 0, 0.1459], ["Ag", "6c", 0, 0, 0.3344], ["Zn", "3b", 0, 0, 0.5], ["Zn", "18h", 0.1663, 0.8337, 0.2513]], "relaxed_in": "r²SCAN", "starting_structure": "a calculated one from the Alexandria database"}, "ground_state": {"method": "r²SCAN", "program": "dft", "energy_above_hull_meV_per_atom": 54, "magnetic_order": "none"}, "notes_on_the_results": {"notes": ["At Ag, Zn1 and Zn2, a coarser mesh of k-points may change the gradient by up to a quarter, or by 0.04 × 10²¹ V/m² where it is small.", "Where the asymmetry is near 1, Vzz's sign and axis say little."]}, "run_times": {"this_property": ["r²SCAN single point with electric field gradients (12 atoms, 864 k-points): 15 s on 16 vCPUs (AMD EPYC).", "r²SCAN single point with electric field gradients (12 atoms, 392 k-points): 26 s on 4 vCPUs (AMD EPYC).", "Together these used 5.7 vCPU-minutes."]}}